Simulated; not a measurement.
{"formula": "La2FeAgC", "space_group": "P4/mmm", "property": "Bader charges", "method": {"name": "r²SCAN, with Bader's analysis of the density", "program": "our DFT code", "known_error": "In our tests on over 100 crystals, our DFT code's and VASP's mean charges of an element differed by 0.01 e in the median, and by about 0.3 e at most, in perchlorates, where our DFT code's match a calculation with all the electrons."}, "notes": ["A Bader charge is not an oxidation state: in a salt it's usually smaller, and in an alloy it also counts how the atoms share the space.", "Our own script averages the atoms' charges, and gives any maximum of the density on a bond between two like atoms of a non-metal or metalloid to those atoms.", "Electrons between the atoms, as in an electride, count as an atom's unless the density has a maximum there.", "The remaining notes are on the crystal's structure and ground state.", "r²SCAN puts the magnetic metals Cr, Fe and Co too low in energy beside many of their compounds, so one that has been made can seem unstable, most of all where that element is among its competing phases.", "r²SCAN can give a metal moments that are too large, or that the real one lacks, and can choose the wrong order."], "structure": {"cell": {"a": 5.385, "c": 3.777}, "sites": [["La", "2e", 0, 0.5, 0.5], ["Fe", "1a", 0, 0, 0], ["Ag", "1c", 0.5, 0.5, 0], ["C", "1b", 0, 0, 0.5]], "relaxed_in": "r²SCAN", "starting_structure": "a calculated one from the Open Quantum Materials Database"}, "values": {"mean_charges_e": {"La": 1.45, "Fe": 0.0, "Ag": -1.17, "C": -1.72}, "mean_basin_volumes_Å3": {"La": 23.0, "Fe": 18.6, "Ag": 30.0, "C": 14.9}}, "ground_state": {"method": "r²SCAN", "program": "our DFT code", "energy_above_hull_meV_per_atom": 22, "magnetic_order": "antiferromagnetic"}, "run_times": {"this_property": ["Our DFT code, r²SCAN single point with Bader charges (10 atoms, 392 k-points, spin-polarised): 21 s on 16 vCPUs (AMD EPYC)."]}}